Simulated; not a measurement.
{"formula": "C12H24B2F8Na5NdO21", "space_group": "R32", "property": "band gap", "method": {"name": "HSE06, without phonons or spin–orbit coupling", "program": "our DFT code"}, "notes": ["HSE06's band edges were sought on its k-mesh, at points where the ground state's bands lie at or near their edges, and where its own levels pointed to a narrower gap. So a place that symmetry doesn't fix is usually taken from those bands, and is only rough.", "Real 4f levels can lie within the gap, and absorb light below it.", "Coordinates of k are in the reciprocal axes of the conventional cell.", "The remaining notes are on the crystal's structure and ground state.", "Nd is calculated as trivalent, with its 4f electrons held in the core, so their moment and levels are left out. Its PAW file is pslibrary's, regenerated with an added f projector that was set by agreement with VASP."], "caution": "The crystal's structure or ground state is in some doubt; see the notes after the results.", "values": {"band_gap_eV": 6.98, "gap_type": "direct", "valence_top_at": "near k = (0.36, 0.27, 0.42)", "conduction_bottom_at": "near k = (0.36, 0.27, 0.42)", "least_direct_gap_eV": 6.98}, "structure": {"cell": {"a": 9.41, "c": 28.049}, "sites": [["Na", "6c", 0, 0, 0.3094], ["Na", "9d", 0.3076, 0, 0], ["Nd", "3b", 0, 0, 0.5], ["H", "18f", 0.0137, 0.5869, 0.4462], ["H", "18f", 0.0098, 0.8501, 0.1806], ["H", "18f", -0.0468, 0.6898, 0.3689], ["H", "18f", 0.0941, 0.2096, 0.606], ["B", "6c", 0, 0, 0.0656], ["C", "18f", -0.0083, 0.4825, 0.0999], ["C", "18f", 0.0305, 0.7603, 0.1997], ["O", "9e", 0.7318, 0, 0.5], ["O", "18f", 0.0298, 0.2043, 0.4421], ["O", "18f", 0.0736, 0.8484, 0.6368], ["O", "18f", 0.0737, 0.2352, 0.2676], ["F", "6c", 0, 0, 0.1152], ["F", "18f", 0.0743, 0.9118, 0.9514]], "relaxed_in": "r²SCAN+rVV10", "starting_structure": "a measured one from the Crystallography Open Database"}, "ground_state": {"method": "r²SCAN+rVV10", "program": "our DFT code", "energy_above_hull_meV_per_atom": 119, "band_gap_eV": 5.63, "magnetic_order_without_4f_moments": "none"}, "notes_on_the_results": {"notes": ["The valence bands are as high at a point near k = (0.35, 0.33, 0), to within 0.01 eV.", "The conduction bands are as low at the zone-boundary point k = (0.5, 0, 0.5), to within 0.01 eV.", "The remaining notes are on the crystal's structure and ground state.", "Its volume ends 7% smaller than in the measured structure from which it began."], "on_the_method": {"known_error": "In our tests on 19 crystals other than halides to which it gave over 6 eV, HSE06 missed the measured gap, mostly an edge of absorption, by 0.65 eV on average, and was usually too narrow."}}, "run_times": {"this_property": ["Our DFT code, HSE06 single point with band energies (73 atoms, 2×2×2 k-mesh, bands at 3 k-points): 6.1 min on 16 vCPUs (AMD EPYC)."]}}